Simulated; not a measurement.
{"formula": "CdSiSb2", "space_group": "I-42d", "property": "electronic permittivity and Born charges", "method": {"name": "HSE06 perturbation theory, with the ions held, on the structure from r²SCAN+rVV10", "program": "dft", "known_error": "In our tests of HSE06 on 19 crystals without moments, the electronic permittivity was typically 2% from the measured one, and at worst 35% too low."}, "notes": ["Those differ slightly, which adds to the error of any difference between the runs, and can by itself fail a check.", "The structure's stability wasn't tested in HSE06.", "The values leave out spin–orbit coupling.", "The remaining notes are on the crystal's structure and ground state.", "Without spin–orbit coupling, a narrow gap in r²SCAN+rVV10 of a compound of Sb, Te, Hg or Tl can be too wide as well as too narrow.", "With spin–orbit coupling a gap in r²SCAN+rVV10 is usually too narrow, so it needn't be nearer the real one than the gap without."], "caution": "Some of these results are doubtful; see the notes after them.", "values": {"electronic_permittivity": null, "refractive_index": null, "principal_refractive_indices": null, "birefringence": null, "reflectance_below_the_gap": null, "electronic_polarisability_Å3_per_formula_unit": null, "electronic_permittivity_tensor": null, "born_charges_e": null}, "structure": {"cell": {"a": 6.318, "c": 11.984}, "sites": [["Cd", "4a", 0, 0, 0], ["Si", "4b", 0, 0, 0.5], ["Sb", "8d", 0.2788, 0.25, 0.125]], "relaxed_in": "r²SCAN+rVV10", "starting_structure": "a calculated one from the Alexandria database"}, "ground_state": {"method": "r²SCAN+rVV10", "program": "dft", "energy_above_hull_meV_per_atom": 79, "magnetic_order": "none"}, "notes_on_the_results": {"notes": ["The numbers that follow are only as calculated, and are too unsure to count as results. The response to a field didn't converge with the k-points of our usual mesh, and no finer one was run.", "Electronic permittivity ε∞, with the ions held: 11.43 in the plane of a and b and 11.54 along c, with a mean of 11.47. Well below the gap and above the vibrations, the mean gives a refractive index of 3.386, and the birefringence is 0.016, with the higher index for a field along c.", "Born charges in e, as means over directions: Cd +1.97 (principal values +1.67, +2.11 and +2.11), Si +1.03, Sb −1.50 (principal values −1.76, −1.62 and −1.11).", "Where the gap without exact exchange is narrow or closed, as it is here, HSE06's electronic permittivity can be far off."]}, "run_times": {"this_property": ["HSE06 single point (8 atoms, 32 k-points): 26 s on 16 vCPUs (AMD EPYC).", "HSE06 DFPT permittivity and Born charges with their ground state (8 atoms, 32 k-points): 11 min on 16 vCPUs (AMD EPYC).", "r²SCAN DFPT permittivity and Born charges with their ground state (8 atoms, 32 k-points): 2.0 min on 4 vCPUs (AMD EPYC).", "r²SCAN DFPT permittivity and Born charges with their ground state (8 atoms, 200 k-points, further k-points of its own for the field's response): 52 s on 16 vCPUs (AMD EPYC).", "Together these used 3.3 vCPU-hours."]}}